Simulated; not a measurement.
{"formula": "Fe5Pt4", "space_group": "I4/mmm", "property": "phonon-limited electrical resistivity", "method": {"name": "An attempt at harmonic phonons and their coupling to each spin's electrons by linear response in PBEsol, without spin–orbit coupling", "program": "dft", "known_error": "It leaves out magnons and disorder of the spins, and in our tests it gave 0.24 to 0.79 times the measured resistivities of seven magnets that are ordered at 300 K, and Fe's current a polarisation of 21%, against 77% measured in a film (arXiv:2412.20531)."}, "notes": ["It's in PBEsol since we don't run r²SCAN's linear response on magnets.", "The remaining notes are on the crystal's structure and ground state.", "r²SCAN puts the magnetic metals Cr, Fe and Co too low in energy beside many of their compounds, so one that has been made can seem unstable, most of all where that element is among its competing phases.", "r²SCAN can give a metal moments that are too large, or that the real one lacks, and can choose the wrong order."], "structure": {"cell": {"a": 8.21, "c": 3.683}, "sites": [["Fe", "2a", 0, 0, 0], ["Fe", "8h", 0.3328, 0.3328, 0], ["Pt", "8i", 0.321, 0, 0]], "relaxed_in": "r²SCAN", "starting_structure": "a calculated one from the Alexandria database"}, "values": {"resistivity_300K_microohm_cm": null}, "ground_state": {"method": "r²SCAN", "program": "dft", "energy_above_hull_meV_per_atom": 61, "magnetic_order": "ferromagnetic"}, "notes_on_the_results": {"notes": ["No value is given. In PBEsol it has an imaginary harmonic phonon, of 2.2i meV at q = (1, 0, 0) in the reciprocal axes of the cell that is given, but the energy's curvature along that mode is only −0.084 eV/Å². That is small enough to be an error of the meshes or the functional. In that phonon, Fe has 89% of the atoms' mean square displacement and Pt 11%. That displacement is 100% in the plane of a and b. Of the mean square motion between Fe and its nearest neighbours (Fe and Pt), 20% is along the bonds and the rest across them. There were 3 runs, in which the phonons' mesh, the k-points and the Fermi surface's mesh stood for supercells of the following widths. At 11, 34 and 82 Å, some phonons came out imaginary between the calculated wavevectors. At 16, 32 and 95 Å, a calculated phonon was imaginary, at 2.3i meV. At 16, 48 and 95 Å, a calculated phonon was imaginary, at 2.2i meV. For the linear response, the crystal was first relaxed again in PBEsol, where its volume is 4.3% smaller and its cell's proportions change by 4%. The moments within its atoms' spheres are 14% below the ground state's, and its net moment is 14.84 μB per formula unit, against the ground state's 16.92."]}, "run_times": {"this_property": ["PBEsol single point, 2 runs (9 atoms, spin-polarised): 5 s (81 k-points) and 17 s (1,029 k-points) on 4 vCPUs (AMD EPYC).", "PBEsol relaxation (9 atoms, 320 k-points, spin-polarised, 6 steps): 15 s on 16 vCPUs (AMD EPYC).", "PBEsol DFPT electron–phonon coupling with its ground state and Boltzmann resistivity, stopped early after an imaginary phonon, 3 runs (9 atoms, spin-polarised): from 62 min (192 k-points, 24-point q-mesh) to 98 min (9×9×9 k-mesh, 3×3×3 q-mesh) on 60 vCPUs (AMD EPYC), summing to 4.1 h.", "Together these used 246 vCPU-hours."]}}